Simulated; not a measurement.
{"material": "amorphous Hf₅₅Y₃₃Mg₁₂ oxide", "family": "amorphous high-κ oxides", "design": {"base": "Hf", "second": "Y", "second_percent": 33, "third": "Mg", "third_percent": 12, "fourth": null, "fourth_percent": 0, "nitrogen": 0}, "nominal_atomic_percent": {"Hf": 20.26, "Mg": 4.42, "O": 63.17, "Y": 12.15}, "method": "One cell of this glass, which learned potentials quenched from the melt and DFT then relaxed. One cell's values scatter about the glass's. Springs kept the hot anions from pairing. So fast a quench leaves more disorder than a real glass has, and the composition may really crystallise or unmix. VASP then calculated the cells in r²SCAN+rVV10 at one k-point, without spin. A cell counts as relaxed if no force is over 0.15 eV/Å. A learned potential proposes how the ions follow a strain or a field, and directions in which it slides are pinned. That can leave one cell's modulus a fifth too high. The moduli are Voigt's averages, an upper bound. Neighbours are counted within 1.32 times the cation's usual distance to its three nearest anions, and their means are over the cations. The mean bond length averages each kind of bond's median. The formation energy is from the elements' crystals and molecules, whose runs had their own cutoff and k-meshes, with no correction. The electrons' responses are plain r²SCAN's. The spectrum is of independent electrons on a finer mesh, with the empty bands raised by HSE06's shift. Tauc's line is fitted where α is 30,000 to 200,000 per cm, and no gap is given where it ends well below the cells' lowest transitions. The index is at 633 nm, from ε∞ in a finite field, with that spectrum's dispersion.", "check_against_measurements": {"summary": "Against measurements on dense films and bulk glasses of oxides and oxynitrides, this method's mean error, and its root-mean-square error in a change, were: density 1% low and 5% (45 cases); Young's modulus 18% low and 21% (29 cases); index 1% high and 3% (34 cases); dielectric constant κ 3% low and 37% (76 cases); Tauc gap 13% low and 23% (31 cases, and 1 with no value). Over amorphous materials of all sorts, they were 1% high and 2% for 50 bond lengths, and 1% high and 13% for 53 coordination numbers. No formation energy or thermal conductivity was compared.", "properties": {"density": {"bar": "met", "least_change_taken_as_resolved": "12%"}, "Young's modulus": {"bar": "missed, with an error in a change of 21% (23% among films), against a bar of 11% and 64% for predicting no change", "least_change_taken_as_resolved": "26%"}, "refractive index": {"bar": "missed, with an error in a change of 4.1% among films, against a bar of 3.5% and 19% for predicting no change", "least_change_taken_as_resolved": "7%"}, "dielectric constant κ": {"bar": "missed, with an error in a change of 37% (45% among films), against a bar of 15% and 90% for predicting no change", "least_change_taken_as_resolved": "57%"}, "Tauc gap": {"bar": "missed, with an error in a change of 23%, against a bar of 9% and 39% for predicting no change", "least_change_taken_as_resolved": "26%"}, "mean bond length": {"bar": "missed, with an error in a change of 2.7% among films, against a bar of 2% and 22% for predicting no change", "least_change_taken_as_resolved": "4%"}, "mean coordination number": {"bar": "missed, with an error in a change of 13% (15% among films), against a bar of 10% and 69% for predicting no change", "least_change_taken_as_resolved": "17%"}}}, "atoms_in_the_cell": {"Hf": 20, "Mg": 5, "O": 63, "Y": 12}, "density_g_per_cm3": 7.459, "youngs_modulus_gpa": 118.061, "mean_coordination": 6.189, "mean_bond_length_angstrom": 2.162, "formation_energy_ev_per_atom": -3.69, "bulk_modulus_gpa": 109.864, "shear_modulus_gpa": 44.69, "failures": [], "structure_from_the_learned_potential": {"cubic_cell_side_angstrom": 10.876, "positions_angstrom": {"Hf": [[4.002, 0.591, 9.311], [1.115, 5.875, 7.76], [8.269, 5.428, 8.648], [0.68, 10.871, 4.905], [1.374, 2.213, 7.546], [6.744, 10.412, 7.186], [9.546, 0.61, 8.547], [9.266, 8.498, 3.147], [7.942, 2.7, 0.483], [5.822, 3.272, 4.054], [1.476, 9.152, 8.223], [8.503, 0.855, 4.097], [4.407, 6.129, 2.864], [10.751, 2.748, 2.634], [8.089, 8.46, 9.253], [5.874, 9.382, 4.164], [2.866, 3.247, 1.987], [9.291, 10.807, 0.937], [6.685, 6.705, 5.539], [2.502, 6.879, 0.26]], "Mg": [[0.984, 1.804, 10.731], [10.621, 8.12, 0.036], [0.624, 6.121, 3.292], [7.752, 6.839, 0.657], [4.018, 4.567, 6.872]], "O": [[7.612, 8.222, 4.385], [10.795, 7.731, 4.154], [9.026, 1.694, 2.22], [2.065, 4.058, 7.148], [0.718, 6.556, 1.239], [4.692, 4.225, 8.64], [5.355, 1.818, 10.037], [3.378, 9.727, 8.265], [8.661, 9.704, 7.596], [10.21, 4.824, 8.602], [1.044, 3.438, 0.978], [1.784, 10.006, 3.569], [3.189, 1.53, 1.128], [9.277, 4.028, 1.242], [8.468, 5.82, 5.104], [7.832, 2.879, 4.427], [7.749, 1.205, 7.891], [9.745, 1.703, 10.265], [6.186, 5.326, 3.98], [10.39, 4.427, 3.649], [5.162, 6.116, 6.663], [4.968, 1.552, 3.5], [1.991, 1.193, 5.998], [1.674, 5.67, 9.704], [4.113, 4.13, 3.301], [5.048, 3.095, 5.913], [0.416, 0.679, 1.294], [6.828, 0.162, 5.176], [7.345, 3.977, 9.899], [6.53, 3.184, 1.832], [5.938, 6.449, 1.427], [10.309, 2.235, 7.341], [8.858, 6.797, 2.213], [0.629, 0.116, 8.265], [3.458, 7.944, 1.707], [6.247, 9.345, 8.933], [7.751, 4.208, 7.2], [8.226, 10.286, 2.705], [0.065, 7.684, 8.156], [9.595, 9.841, 9.954], [7.456, 0.758, 0.411], [5.067, 0.792, 7.494], [1.058, 9.334, 6.171], [6.093, 8.659, 6.37], [9.287, 6.808, 10.205], [4.086, 10.303, 0.047], [2.336, 1.786, 9.274], [1.585, 8.699, 10.39], [5.513, 9.847, 2.296], [10.348, 1.691, 4.469], [10.381, 9.189, 1.615], [0.002, 5.804, 6.145], [4.966, 7.547, 4.222], [7.614, 8.752, 0.347], [9.671, 10.119, 4.83], [3.471, 5.141, 1.04], [8.099, 7.086, 7.462], [4.107, 9.872, 5.016], [1.719, 2.525, 3.374], [2.542, 7.308, 7.186], [2.533, 6.337, 3.738], [6.823, 6.632, 9.665], [4.19, 7.12, 9.99]], "Y": [[6.207, 2.808, 8.058], [5.273, 5.128, 10.434], [5.405, 8.557, 0.48], [8.238, 4.975, 3.069], [2.615, 8.184, 4.858], [10.732, 5.046, 10.788], [4.092, 1.05, 5.449], [9.851, 7.824, 6.189], [5.393, 0.955, 1.351], [2.147, 10.113, 1.419], [9.554, 4.025, 5.893], [4.662, 7.818, 7.95]]}}, "structure_relaxed_by_dft": {"cubic_cell_side_angstrom": 10.868, "positions_angstrom": {"Hf": [[4.009, 0.602, 9.312], [1.1, 5.868, 7.759], [8.257, 5.426, 8.638], [0.673, 10.86, 4.91], [1.363, 2.198, 7.544], [6.74, 10.41, 7.193], [9.538, 0.61, 8.543], [9.268, 8.485, 3.139], [7.928, 2.686, 0.472], [5.823, 3.274, 4.049], [1.485, 9.136, 8.216], [8.488, 0.849, 4.088], [4.411, 6.124, 2.861], [10.74, 2.725, 2.612], [8.097, 8.454, 9.239], [5.875, 9.368, 4.17], [2.858, 3.253, 1.977], [9.264, 10.787, 0.94], [6.691, 6.695, 5.544], [2.498, 6.877, 0.26]], "Mg": [[0.979, 1.797, 10.729], [10.616, 8.112, 0.038], [0.621, 6.104, 3.3], [7.75, 6.834, 0.656], [4.0, 4.563, 6.857]], "O": [[7.605, 8.202, 4.372], [10.806, 7.732, 4.143], [8.991, 1.687, 2.21], [2.045, 4.052, 7.157], [0.714, 6.553, 1.241], [4.683, 4.233, 8.625], [5.352, 1.847, 10.045], [3.383, 9.731, 8.27], [8.66, 9.707, 7.584], [10.204, 4.818, 8.585], [1.044, 3.44, 0.968], [1.797, 10.018, 3.577], [3.168, 1.512, 1.15], [9.27, 4.004, 1.235], [8.478, 5.823, 5.088], [7.832, 2.873, 4.427], [7.732, 1.207, 7.913], [9.736, 1.706, 10.266], [6.184, 5.326, 3.985], [10.376, 4.413, 3.632], [5.143, 6.115, 6.65], [4.996, 1.534, 3.505], [1.987, 1.197, 5.991], [1.663, 5.673, 9.704], [4.125, 4.12, 3.284], [5.039, 3.092, 5.906], [0.403, 0.699, 1.325], [6.827, 0.15, 5.185], [7.343, 3.988, 9.885], [6.53, 3.199, 1.83], [5.941, 6.439, 1.424], [10.29, 2.215, 7.316], [8.868, 6.782, 2.198], [0.636, 0.119, 8.26], [3.46, 7.934, 1.714], [6.252, 9.338, 8.93], [7.741, 4.22, 7.175], [8.21, 10.264, 2.704], [0.051, 7.682, 8.165], [9.592, 9.84, 9.944], [7.438, 0.743, 0.397], [5.062, 0.803, 7.496], [1.042, 9.327, 6.172], [6.098, 8.651, 6.364], [9.278, 6.797, 10.183], [4.095, 10.3, 0.046], [2.336, 1.777, 9.268], [1.586, 8.695, 10.38], [5.501, 9.826, 2.299], [10.342, 1.674, 4.445], [10.384, 9.184, 1.613], [0.012, 5.813, 6.124], [4.961, 7.54, 4.219], [7.638, 8.749, 0.353], [9.656, 10.099, 4.811], [3.466, 5.145, 1.041], [8.096, 7.084, 7.448], [4.11, 9.857, 5.037], [1.722, 2.558, 3.38], [2.53, 7.319, 7.207], [2.535, 6.316, 3.739], [6.815, 6.641, 9.65], [4.19, 7.116, 9.988]], "Y": [[6.202, 2.82, 8.04], [5.267, 5.113, 10.431], [5.408, 8.554, 0.473], [8.232, 4.967, 3.059], [2.614, 8.179, 4.848], [10.712, 5.046, 10.787], [4.087, 1.049, 5.446], [9.849, 7.837, 6.178], [5.387, 0.945, 1.36], [2.147, 10.107, 1.428], [9.562, 4.024, 5.871], [4.666, 7.815, 7.95]]}}, "run_times": ["melt and quench on the learned potential PET-MAD-S 1.6 (with VASP's single points, to correct its pressure), 6 runs (98 to 100 atoms): 3,654 to 7,067 s each on 4 vCPUs (Intel Xeon).", "r²SCAN+rVV10 relaxation in VASP, 6 runs (98 to 100 atoms): 293 to 1,180 s each on 16 vCPUs (AMD EPYC, Intel Xeon).", "r²SCAN response to a field in VASP, 4 runs (98 to 100 atoms): 2,061 to 2,337 s each on 16 vCPUs (AMD EPYC).", "r²SCAN+rVV10 force constants in VASP, 4 runs (98 to 100 atoms): 580 to 1,168 s each on 16 vCPUs (AMD EPYC, Intel Xeon).", "r²SCAN+rVV10 elastic constants in VASP, 6 runs (98 to 100 atoms): 1,089 to 1,290 s each on 16 vCPUs (AMD EPYC, Intel Xeon).", "HSE06 levels in VASP, 4 runs (98 to 100 atoms): 182 to 310 s each on 16 vCPUs (AMD EPYC, Intel Xeon).", "r²SCAN optical spectrum in VASP, 4 runs (98 to 100 atoms): 737 to 1,027 s each on 16 vCPUs (AMD EPYC, Intel Xeon)."]}